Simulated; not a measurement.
{"formula": "Nb3AtBr7", "space_group": "P3m1", "property": "relaxed structure and formation energy", "method": {"name": "r²SCAN+rVV10", "program": "our DFT code", "known_error": "On layered crystals in our tests, it missed measured formation enthalpies by 0.08 eV per atom and volumes by 1.9% on average."}, "notes": ["A learned potential took the relaxation's first steps, and DFT finished it. No distortion of lower symmetry was looked for, except any that an order of spins or orbitals brings, so the crystal may be unstable against one.", "The values with spin–orbit coupling rest on a further run, with no atom moved and the spins started along c. All the others leave it out. In our tests on six compounds, our DFT code and VASP differed by 0.01 eV per atom on average in the coupling's effect on the formation energy.", "The hull is built from a list of measured and predicted phases of these elements, in the same method. Most of those were relaxed by a learned potential and then loosely by DFT, which in a few left the potential's cell as it was.", "A label such as Br1 counts that element's sites, in the structure's order.", "The formation energy is relative to bcc Nb, solid At₂ (a calculated form, as the solid has never been made) and solid Br₂.", "Our list of phases has no other structure of this formula, so none was compared.", "Nearly all the compounds of At from which the hull is built are copies of like elements' compounds, so a missing competing phase is likelier than usual.", "Spin–orbit coupling, left out unless a result names it, is strong in At. In our r²SCAN tests it raised four astatides' formation energies by 0.2 eV per At atom, lowered KAtF₄'s by as much, and narrowed the astatides' gaps by up to 0.9 eV.", "Astatine has no stable isotope, so this crystal is radioactive.", "Its gap is called direct or indirect in the zone of the magnetic cell, which is twice as large as the crystal's primitive cell and folds its bands.", "r²SCAN+rVV10 can choose the wrong magnetic order, or give one to a crystal that really has none."], "caution": "Some of these results are doubtful; see the notes after them.", "values": {"formation_energy_eV_per_atom": -1.015, "energy_above_hull_meV_per_atom": 14, "band_gap_eV": 0.57, "gap_is_direct": false, "least_direct_gap_eV": 0.64, "density_g_per_cm3": 5.57, "volume_Å3_per_atom": 28.42, "magnetic_order": "antiferromagnetic", "kind_of_order_is_decided_in_this_method": true, "net_moment_μB_per_formula_unit": 0.0, "formation_energy_with_spin_orbit_eV_per_atom": -0.996, "band_gap_with_spin_orbit_eV": 0.55, "dimensions_of_bonding": 2, "is_polar": true, "nearest_neighbours_Å": {"Nb–Br": 2.58, "Nb–At": 2.83}, "neighbours": {"Nb": "5 Br (2 at 2.58, 2 at 2.69 and 1 at 2.85 Å), 1 At at 2.83 Å and 2 Nb at 2.89 Å [NbBr₅At octahedron, uneven bonds, angles 79 to 114°]", "At": "3 Nb at 2.83 Å", "Br1": "3 Nb at 2.85 Å", "Br2": "2 Nb at 2.69 Å (104° apart)", "Br3": "2 Nb at 2.58 Å (68° apart)"}, "lowest_mixture_of_other_formulas": [{"formula": "Nb3Br8", "space_group": "R-3m", "share_of_atoms": 0.875, "formation_energy_eV_per_atom": -1.123, "structure_is_from": "the Materials Project"}, {"formula": "Nb3At8", "space_group": "R-3m", "share_of_atoms": 0.125, "formation_energy_eV_per_atom": -0.379, "structure_is_by_analogy": true}], "energy_above_that_mixture_meV_per_atom": 14}, "structure": {"cell": {"a": 7.153, "c": 7.057}, "sites": [["Nb", "3d", 0.1348, 0.8652, 0], ["At", "1a", 0, 0, 0.323], ["Br", "1b", "1/3", "2/3", 0.7963], ["Br", "3d", 0.502, 0.498, 0.1997], ["Br", "3d", 0.8325, 0.1675, 0.7532]], "relaxed_in": "r²SCAN+rVV10", "before_relaxation": {"source": "a guess, made by putting other elements into another crystal's structure, with its cell estimated from like compounds, by learned potentials and a fit to DFT's volumes", "space_group": "P3m1", "cell": {"a": 7.198, "c": 7.454}, "sites": [["Nb", "3d", 0.1329, 0.8671, 0], ["At", "1a", 0, 0, 0.3126], ["Br", "1b", "1/3", "2/3", 0.8107], ["Br", "3d", 0.5019, 0.4981, 0.1868], ["Br", "3d", 0.8351, 0.1649, 0.7652]]}}, "notes_on_the_results": {"notes": ["Two compounds that might be among its lowest competing phases, Nb₆At₁₁ (structure by analogy, space group Pccn, with 68 atoms in its primitive cell) and Nb₁₂At₂₁Br (structure by analogy, space group Pcc2, with 68 atoms in its primitive cell), went uncalculated, so the energy above the hull may be too low.", "Through its 5 Br, Nb shares edges with 2 Nb, and corners with 2 Nb (Nb–Br–Nb 68°). That count leaves out At.", "The strongest bonds, judged by their lengths, form layers, and the shortest contact between those is At–Br at 3.68 Å.", "The relaxed crystal is itself among the listed phases, one built by analogy with a form of Nb₃IBr₇.", "Spin–orbit coupling changes the gap by at most a third, and on average narrows the direct gaps by under a third of the least one, so the bands are taken not to be inverted by it.", "Where a spin is spread over several atoms, as here, the gap in r²SCAN+rVV10 was typically about half of HSE06's in our tests."]}, "run_times": {"relaxation_and_ground_state": ["The learned potential PET-MAD, first guess at the structure, which DFT may not use (11 atoms): 12 s on 4 vCPUs (AMD EPYC).", "Our DFT code, r²SCAN+rVV10 single point, 3 runs (11 atoms): from 8 s (4×4×4 k-mesh, light settings) to 31 s (36 k-points, spin-polarised) on 4 vCPUs (AMD EPYC), summing to 54 s.", "Our DFT code, r²SCAN+rVV10 single point, 8 runs (spin-polarised): from 12 s (11 atoms, 4×4×4 k-mesh, light settings) to 83 s (22 atoms, 32 k-points, light settings) on 16 vCPUs, summing to 4.7 min.", "Our DFT code, r²SCAN+rVV10 relaxation, 3 runs (spin-polarised): from 56 s (11 atoms, 144 k-points, 2 steps) to 2.6 min (11 atoms, 4×4×4 k-mesh, 17 steps) on 16 vCPUs (Intel Xeon), summing to 6.1 min.", "Our DFT code, r²SCAN+rVV10 single point with band energies, 3 runs (22 atoms, spin-polarised): from 49 s (36 k-points, bands at 10 k-points) to 2.3 min (72 k-points, bands at 42 k-points) on 16 vCPUs (Intel Xeon), summing to 5.4 min.", "Our DFT code, r²SCAN+rVV10+SOC single point with band energies, 2 runs (22 atoms, 36 k-points): 4.5 min (bands at 10 k-points) and 20 min (with a search for the band edges over many further k-points) on 16 vCPUs (Intel Xeon).", "Together these used 11 vCPU-hours."]}}